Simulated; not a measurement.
{"formula": "Hf3O3N2", "space_group": "Cm", "property": "Bader charges", "method": {"name": "r²SCAN, with Bader's analysis of the density", "program": "our DFT code", "known_error": "In our tests on over 100 crystals, our DFT code's and VASP's mean charges of an element differed by 0.01 e in the median, and by about 0.3 e at most, in perchlorates, where our DFT code's match a calculation with all the electrons."}, "notes": ["Sites are numbered by element in the order of the structure's list, and are given only where an element's atoms differ by 0.05 e or more.", "A Bader charge is not an oxidation state: in a salt it's usually smaller, and in an alloy it also counts how the atoms share the space.", "Our own script averages the atoms' charges, and gives any maximum of the density on a bond between two like atoms of a non-metal or metalloid to those atoms.", "The values leave out spin–orbit coupling.", "The remaining notes are on the crystal's structure and ground state.", "The gap in r²SCAN is typically 20 to 30% too narrow, by our tests."], "caution": "The crystal's structure or ground state is in some doubt; see the notes after the results.", "structure": {"cell": {"a": 10.568, "b": 3.988, "c": 10.609, "beta": 90.64}, "sites": [["Hf", "2a", 0, 0, 0], ["Hf", "2a", 0.0063, 0, 0.3844], ["Hf", "2a", 0.055, 0, 0.6908], ["Hf", "2a", 0.6798, 0, 0.1912], ["Hf", "2a", 0.7188, 0, 0.4992], ["Hf", "2a", 0.7263, 0, 0.8844], ["O", "2a", 0.1095, 0, 0.1823], ["O", "2a", 0.5532, 0, 0.0202], ["O", "2a", 0.6149, 0, 0.6883], ["O", "2a", 0.8179, 0, 0.3276], ["O", "2a", 0.9054, 0, 0.8198], ["O", "2a", 0.9073, 0, 0.5551], ["N", "2a", 0.1588, 0, 0.8652], ["N", "2a", 0.1623, 0, 0.5205], ["N", "2a", 0.5637, 0, 0.3606], ["N", "2a", 0.8168, 0, 0.0552]], "relaxed_in": "r²SCAN", "starting_structure": "a calculated one from the Alexandria database"}, "values": {"mean_charges_e": {"Hf": 2.58, "O": -1.39, "N": -1.78}, "charges_of_unlike_sites_e": {"Hf1": 2.59, "Hf2": 2.55, "Hf3": 2.63, "Hf4": 2.63, "Hf5": 2.56, "Hf6": 2.51, "N1": -1.81, "N2": -1.8, "N3": -1.8, "N4": -1.73}, "mean_basin_volumes_Å3": {"Hf": 10.8, "O": 15.4, "N": 16.6}}, "ground_state": {"method": "r²SCAN", "program": "our DFT code", "energy_above_hull_meV_per_atom": 58, "magnetic_order": "none"}, "notes_on_the_results": {"notes": ["The remaining notes are on the crystal's structure and ground state.", "The crystal lies 58 meV per atom above another structure of this formula, one from our own calculations in space group Cmc2_1."]}, "run_times": {"this_property": ["Our DFT code, r²SCAN single point with Bader charges (16 atoms, 180 k-points): 19 s on 16 vCPUs (AMD EPYC)."]}}